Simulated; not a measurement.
{"formula": "Ba2ZrS4", "space_group": "I4/mmm", "property": "relaxed structure and ground state", "method": {"name": "r²SCAN", "program": "dft", "in_general": "The crystal is relaxed with density functional theory in a plane-wave PAW code, using r²SCAN, a meta-GGA functional, with spin. DFT starts from a learned potential's guess (PET-MAD or PET-OMat) where that lies near the starting structure, and from the starting structure too where the guess goes far. A few collinear magnetic orders are tried wherever a moment survives, and the relaxation keeps the starting symmetry unless such an order lowers it. All this is at 0 K, for perfectly ordered crystals, without zero-point energy, spin–orbit coupling, a Hubbard U or long-range dispersion forces."}, "values": {"volume_Å3_per_atom": 28.05, "density_g_per_cm3": 4.18, "formation_energy_eV_per_atom": -2.23, "cohesive_energy_eV_per_atom": 5.31, "band_gap_eV": 0.92, "least_direct_gap_eV": 1.09, "magnetic_order": "none"}, "structure": {"cell": {"a": 4.982, "c": 15.824}, "sites": [["Ba", "4e", 0, 0, 0.3582], ["Zr", "2a", 0, 0, 0], ["S", "4c", 0, 0.5, 0], ["S", "4e", 0, 0, 0.1632]], "relaxed_in": "r²SCAN", "starting_structure": "a calculated one from the Materials Project", "before_relaxation": {"space_group": "I4/mmm", "cell": {"a": 4.989, "c": 15.881}, "sites": [["Ba", "4e", 0, 0, 0.3582], ["Zr", "2a", 0, 0, 0], ["S", "4c", 0, 0.5, 0], ["S", "4e", 0, 0, 0.1627]]}}, "notes_on_the_results": {"notes": ["Relaxed Ba₂ZrS₄: space group I4/mmm, 7 atoms in the primitive cell, 28.05 Å³ per atom, 4.18 g/cm³", "Neighbours: Ba has 9 S (1 at 3.09, 4 at 3.35 and 4 at 3.54 Å). Zr has 6 S (4 at 2.49 and 2 at 2.58 Å) [ZrS₆ octahedron]. S1 has 2 Zr at 2.49 Å (180° apart) and 4 Ba at 3.35 Å. S2 has 1 Zr at 2.58 Å and 5 Ba (1 at 3.09 and 4 at 3.54 Å).", "Formation energy: −2.230 eV per atom, from bcc Ba (space group Im-3m), ω-Zr (space group P6/mmm, lower in r²SCAN than its usual form) and orthorhombic S₈ (space group Fddd).", "Magnetism: no moments survive from a start with parallel spins.", "Band gap (r²SCAN): 0.92 eV, indirect, from the zone-boundary point k = (0.5, 0.5, 0) to Γ. The least direct gap is 1.09 eV, at Γ. Here k is in the reciprocal axes of the conventional cell."]}, "run_times": {"this_calculation": ["r²SCAN single point, 3 runs (7 atoms): from 5 s (75 k-points, spin-polarised) to 6 s (256 k-points) on 4 vCPUs (AMD EPYC), summing to 16 s.", "r²SCAN relaxation (7 atoms, 100 k-points, 5 steps): 7 s on 4 vCPUs (AMD EPYC).", "r²SCAN single point with band energies, 2 runs (7 atoms, 147 k-points): 4 s (bands at 7 k-points) and 7 s (bands at 66 k-points) on 4 vCPUs (AMD EPYC).", "Together these used 2.3 vCPU-minutes."]}}